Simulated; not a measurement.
{"material": "amorphous Hf₀.₇Lu₀.₃O₁.₈₅ on monolayer MoSe₂", "family": "amorphous insulators on monolayer channels", "design": {"channel": "MoSe2", "host": "Hf", "guest": "Lu", "share": 0.3, "nitrogen": 0}, "what": "one periodic stack of amorphous Hf₀.₇Lu₀.₃O₁.₈₅ and monolayer MoSe₂, with two interfaces", "formula": "Hf28Lu12Mo12H8O78Se24", "method": "A stack is periodic, with one perfect trigonal prismatic sheet of 12 formula units between the two faces of a film of the insulator. The film was melted and quenched alone by the learned potential PET-MAD, with every mass set to 25 u, and four hydrogens on each face, which extra anions balance (two H₂O in an oxide). Restraints kept it within 21 Å, the anions apart, and each hydrogen on an anion near its face. That potential, with D3's dispersion, laid the sheet on the film and set the stack's height. Then r²SCAN+rVV10 relaxed its atoms for up to about eight steps at Γ, and r²SCAN at one other k-point lined up the sheet and the film's middle by the potentials at their atoms. The insulator's edges are medians over 6 cells of the glass alone, which PET-MAD quenched and r²SCAN relaxed. They are from PBE0 with 1/ε∞ of exact exchange, in one snapshot of PET-MAD's zero-point and 300 K vibrations. The sheet is cut from the 2H crystal, as r²SCAN+rVV10 relaxes that. Its edges are the free sheet's in HSE06, each moved as spin–orbit coupling moves r²SCAN's. The code is our DFT code, but for the crystal, the spin–orbit shifts and the glass's ε∞, which are VASP's.", "check_against_measurements": {"summary": "This method failed its check, against 20 barriers for holes by photoemission on MoS₂ and WS₂ of one or more layers. A change of insulator was 1.31 eV off (root mean square), where 0.5 was allowed and predicting no change gives 1.28. The values were 1.0 eV off, and the worst, one each of TiO₂ and ZnO, 2.5 eV. Three changes of channel on silica were 0.95 eV off, against 0.57. Six conduction edges by internal photoemission were from 0.4 eV too low to 1.4 eV too high. These figures are from before hydrogen was tethered to the anions in the melt. The channel's gap, which the barrier for electrons subtracts, is unchecked, as are the density, the permittivity and the bonds.", "properties": {}}, "caveats": ["The barriers rest on the dipoles of the film's faces, which the potential and the assumed amount of hydrogen set, and the standard errors leave that out. The potential feels no long-range field, and nothing keeps a film unpolarised. So a stack's barriers are for the film's middle, between faces whose own can differ by 2 eV. An insulator that is grown on a sheet may meet it quite differently, and its screening of the sheet's gap isn't included.", "A stack has a gap if r²SCAN gives it over 0.3 eV at its one k-point. The others are averaged in, and the mean is unsound if they are the majority.", "By our own rule, a cell is partly crystallised if its cations' strongest Bragg peak is over half a perfect crystal's. Glassy ones have 0.15 to 0.4 of it, and some lie between.", "The hybrid's gaps of these glasses can miss those of real films by about 2 eV either way. Silica's is 9.9 eV against a measured 8.9 (Afanas'ev and Stesmans, 2000).", "The quick quench leaves defects in some films, such as molecules of water, or silicon with under four anions."], "this_stack": {"electron_barrier_ev": 1.947, "hole_barrier_ev": 2.354, "r2scan_gap_at_one_k_point_ev": 1.965}, "mean_of_all_stacks": {"electron_barrier_ev": 2.2, "hole_barrier_ev": 2.101, "percent_with_a_gap": 100.0}, "partly_crystallised": false, "strongest_bragg_peak_of_the_cations": 0.267, "closest_pair_across_without_hydrogen": {"atoms": "Se–O", "angstrom": 2.95}, "hydrogens_on_no_anion": 0, "oxygens_with_two_or_more_hydrogens": 0, "quench_ps": 14.1, "structure_from_learned_potential": {"lattice_angstrom": [[11.46, 0.0, 0.0], [-5.73, 9.924, 0.0], [0.0, 0.0, 23.454]], "sites_fractional": [["Mo", 0.2032, 0.6933, 0.0698], ["Se", 0.8693, 0.3591, 0.9991], ["Se", 0.8692, 0.3586, 0.1408], ["Mo", 0.3689, 0.027, 0.0695], ["Se", 0.0353, 0.6927, 0.9994], ["Se", 0.037, 0.6934, 0.1403], ["Mo", 0.2025, 0.193, 0.0704], ["Se", 0.8682, 0.8583, 0.9995], ["Se", 0.8699, 0.8608, 0.1409], ["Mo", 0.3704, 0.5256, 0.071], ["Se", 0.0365, 0.1928, 0.9994], ["Se", 0.0353, 0.1928, 0.1406], ["Mo", 0.538, 0.8596, 0.0694], ["Se", 0.2055, 0.5274, 0.0007], ["Se", 0.202, 0.5258, 0.1403], ["Mo", 0.5346, 0.358, 0.0718], ["Se", 0.2016, 0.0261, 0.9991], ["Se", 0.2022, 0.0258, 0.1405], ["Mo", 0.7033, 0.6928, 0.0709], ["Se", 0.3698, 0.3594, 0.0003], ["Se", 0.3683, 0.3586, 0.1423], ["Mo", 0.8691, 0.0263, 0.0698], ["Se", 0.5368, 0.6912, 0.9997], ["Se", 0.5368, 0.6933, 0.141], ["Mo", 0.7027, 0.1927, 0.0697], ["Se", 0.3699, 0.8595, 0.999], ["Se", 0.3719, 0.8617, 0.1384], ["Mo", 0.87, 0.5252, 0.0702], ["Se", 0.5358, 0.1939, 0.9996], ["Se", 0.5357, 0.1912, 0.141], ["Mo", 0.0356, 0.8599, 0.0701], ["Se", 0.7003, 0.5231, 0.0016], ["Se", 0.7049, 0.5261, 0.1406], ["Mo", 0.0356, 0.3588, 0.07], ["Se", 0.7029, 0.0261, 0.9986], ["Se", 0.7034, 0.0275, 0.1399], ["O", 0.4162, 0.238, 0.7204], ["Lu", 0.0187, 0.813, 0.6807], ["O", 0.5048, 0.531, 0.4133], ["Lu", 0.9458, 0.9069, 0.3275], ["O", 0.2826, 0.1917, 0.5941], ["Hf", 0.4868, 0.4354, 0.7159], ["O", 0.0614, 0.5008, 0.7754], ["O", 0.1483, 0.9208, 0.34], ["O", 0.3861, 0.796, 0.4676], ["O", 0.2977, 0.3891, 0.6669], ["Hf", 0.3204, 0.3872, 0.4435], ["O", 0.2417, 0.7124, 0.2545], ["O", 0.4324, 0.0818, 0.4168], ["O", 0.8642, 0.1147, 0.8318], ["O", 0.462, 0.6181, 0.3123], ["O", 0.6646, 0.8114, 0.8177], ["Lu", 0.0526, 0.5237, 0.6028], ["Hf", 0.6623, 0.7864, 0.639], ["Lu", 0.1145, 0.8606, 0.8068], ["O", 0.2476, 0.5946, 0.6557], ["O", 0.7493, 0.9749, 0.6145], ["O", 0.8056, 0.7504, 0.6729], ["O", 0.6702, 0.43, 0.6928], ["Hf", 0.187, 0.4587, 0.7217], ["O", 0.8896, 0.3324, 0.554], ["O", 0.1902, 0.6675, 0.367], ["Hf", 0.058, 0.8127, 0.5282], ["Hf", 0.4151, 0.1652, 0.55], ["Hf", 0.3854, 0.8249, 0.5593], ["Lu", 0.2135, 0.1707, 0.6808], ["Lu", 0.7238, 0.1176, 0.5593], ["Hf", 0.8632, 0.993, 0.4577], ["O", 0.0421, 0.0252, 0.409], ["O", 0.165, 0.4385, 0.565], ["Lu", 0.2655, 0.5757, 0.3121], ["O", 0.3439, 0.2393, 0.3937], ["Hf", 0.7464, 0.5628, 0.6226], ["O", 0.6197, 0.3968, 0.3497], ["O", 0.1841, 0.7135, 0.5459], ["O", 0.3488, 0.463, 0.7676], ["O", 0.9182, 0.6658, 0.7712], ["O", 0.1739, 0.1273, 0.8358], ["O", 0.9142, 0.6244, 0.5534], ["O", 0.9954, 0.4943, 0.4708], ["O", 0.0387, 0.1357, 0.6283], ["Hf", 0.8955, 0.4769, 0.7355], ["Hf", 0.6221, 0.6004, 0.4928], ["Hf", 0.7407, 0.0308, 0.3133], ["Hf", 0.0351, 0.3285, 0.494], ["O", 0.7941, 0.9461, 0.3746], ["O", 0.5702, 0.9354, 0.3659], ["O", 0.4562, 0.3105, 0.4924], ["O", 0.2319, 0.0304, 0.5069], ["O", 0.4245, 0.5112, 0.5208], ["O", 0.9313, 0.1286, 0.5287], ["Hf", 0.0947, 0.0943, 0.5523], ["O", 0.127, 0.8069, 0.4487], ["O", 0.0829, 0.9916, 0.7319], ["O", 0.2095, 0.4843, 0.4496], ["Hf", 0.528, 0.9831, 0.4411], ["O", 0.1965, 0.8279, 0.7309], ["O", 0.7357, 0.1766, 0.6537], ["Hf", 0.8053, 0.4336, 0.5055], ["Hf", 0.476, 0.6584, 0.7949], ["Hf", 0.3516, 0.5184, 0.5985], ["O", 0.5128, 0.0149, 0.7403], ["O", 0.9942, 0.3819, 0.6777], ["O", 0.9586, 0.9153, 0.5107], ["Hf", 0.5494, 0.2956, 0.4213], ["Hf", 0.0053, 0.0768, 0.7903], ["Lu", 0.6786, 0.986, 0.7769], ["O", 0.4931, 0.0196, 0.533], ["O", 0.0702, 0.4188, 0.2862], ["O", 0.3063, 0.6639, 0.7651], ["O", 0.9297, 0.7548, 0.2678], ["O", 0.9504, 0.2105, 0.4248], ["Hf", 0.5921, 0.2076, 0.6966], ["O", 0.9328, 0.5861, 0.6605], ["O", 0.51, 0.176, 0.6213], ["O", 0.7023, 0.6845, 0.5699], ["O", 0.5433, 0.5556, 0.6467], ["O", 0.7659, 0.7068, 0.3511], ["O", 0.4775, 0.7283, 0.5905], ["O", 0.0928, 0.9138, 0.603], ["O", 0.806, 0.2268, 0.3211], ["O", 0.8421, 0.0222, 0.7286], ["Hf", 0.7813, 0.7114, 0.8105], ["O", 0.1626, 0.7499, 0.8611], ["O", 0.9434, 0.8916, 0.8261], ["O", 0.6957, 0.0109, 0.4791], ["O", 0.6543, 0.8747, 0.2635], ["O", 0.9367, 0.0797, 0.292], ["Lu", 0.0875, 0.7252, 0.3002], ["Hf", 0.1934, 0.6023, 0.8445], ["O", 0.173, 0.25, 0.4947], ["O", 0.6981, 0.7805, 0.4603], ["Lu", 0.609, 0.7429, 0.3731], ["O", 0.5469, 0.795, 0.7156], ["O", 0.7109, 0.5036, 0.4569], ["Hf", 0.1801, 0.6537, 0.4492], ["O", 0.5999, 0.5719, 0.7769], ["O", 0.6016, 0.5034, 0.2542], ["Hf", 0.7677, 0.5721, 0.2981], ["O", 0.0843, 0.2418, 0.7346], ["O", 0.38, 0.6452, 0.8658], ["O", 0.6767, 0.4112, 0.5694], ["O", 0.9137, 0.525, 0.3033], ["O", 0.7543, 0.2954, 0.7552], ["O", 0.7688, 0.6286, 0.8829], ["O", 0.673, 0.2497, 0.4691], ["O", 0.0793, 0.4182, 0.8785], ["Lu", 0.0345, 0.2585, 0.3416], ["Hf", 0.2168, 0.0231, 0.4124], ["Lu", 0.4561, 0.4309, 0.3204], ["O", 0.2486, 0.3831, 0.3535], ["Hf", 0.9055, 0.1669, 0.6703], ["O", 0.3604, 0.8858, 0.6328], ["Hf", 0.3674, 0.8309, 0.7094], ["H", 0.6543, 0.8244, 0.231], ["H", 0.0028, 0.4496, 0.2856], ["H", 0.2953, 0.7616, 0.2221], ["H", 0.8165, 0.3159, 0.3165], ["H", 0.2549, 0.2135, 0.8352], ["H", 0.8967, 0.2013, 0.8502], ["H", 0.1045, 0.3855, 0.9114], ["H", 0.8385, 0.6616, 0.9113]]}, "structure_after_r2scan": {"lattice_angstrom": [[11.46, 0.0, 0.0], [-5.73, 9.924, 0.0], [0.0, 0.0, 23.454]], "sites_fractional": [["Mo", 0.2477, 0.6795, 0.0793], ["Se", 0.9132, 0.3451, 0.0086], ["Se", 0.9143, 0.3459, 0.1508], ["Mo", 0.4139, 0.0132, 0.0793], ["Se", 0.0811, 0.6795, 0.0084], ["Se", 0.0805, 0.6802, 0.1499], ["Mo", 0.2469, 0.1791, 0.079], ["Se", 0.9141, 0.8468, 0.0079], ["Se", 0.9139, 0.8482, 0.1498], ["Mo", 0.4144, 0.5117, 0.0792], ["Se", 0.0808, 0.1796, 0.0079], ["Se", 0.0805, 0.1792, 0.1503], ["Mo", 0.5812, 0.846, 0.0789], ["Se", 0.248, 0.5127, 0.0088], ["Se", 0.2474, 0.511, 0.1498], ["Mo", 0.5806, 0.3462, 0.08], ["Se", 0.2471, 0.0124, 0.0082], ["Se", 0.2465, 0.0126, 0.1503], ["Mo", 0.7483, 0.6802, 0.0793], ["Se", 0.4146, 0.3455, 0.0084], ["Se", 0.4127, 0.3449, 0.1506], ["Mo", 0.914, 0.0136, 0.0789], ["Se", 0.5808, 0.6792, 0.0082], ["Se", 0.5806, 0.6783, 0.1494], ["Mo", 0.747, 0.1798, 0.0796], ["Se", 0.4142, 0.8464, 0.0083], ["Se", 0.416, 0.8472, 0.1494], ["Mo", 0.9151, 0.5124, 0.0792], ["Se", 0.5805, 0.1799, 0.0088], ["Se", 0.5804, 0.1796, 0.1508], ["Mo", 0.0799, 0.8464, 0.0791], ["Se", 0.7481, 0.5123, 0.0091], ["Se", 0.7497, 0.5135, 0.15], ["Mo", 0.0801, 0.3452, 0.0793], ["Se", 0.747, 0.0135, 0.0083], ["Se", 0.7473, 0.0133, 0.1505], ["O", 0.4132, 0.2618, 0.7132], ["Lu", 0.0066, 0.8353, 0.6799], ["O", 0.4952, 0.5169, 0.4133], ["Lu", 0.9373, 0.8871, 0.3227], ["O", 0.2779, 0.1814, 0.5946], ["Hf", 0.4802, 0.4641, 0.7084], ["O", 0.0474, 0.5213, 0.769], ["O", 0.1417, 0.9041, 0.3346], ["O", 0.3623, 0.7777, 0.4682], ["O", 0.2863, 0.4021, 0.6586], ["Hf", 0.31, 0.3741, 0.4405], ["O", 0.244, 0.6755, 0.2619], ["O", 0.4321, 0.0691, 0.4098], ["O", 0.8486, 0.1437, 0.8203], ["O", 0.4403, 0.5901, 0.3144], ["O", 0.6544, 0.8424, 0.8085], ["Lu", 0.0336, 0.5279, 0.5991], ["Hf", 0.6501, 0.8092, 0.631], ["Lu", 0.1139, 0.9084, 0.8078], ["O", 0.2326, 0.6105, 0.6477], ["O", 0.7341, 0.006, 0.6116], ["O", 0.7941, 0.7726, 0.6665], ["O", 0.6491, 0.4531, 0.6766], ["Hf", 0.1727, 0.4762, 0.7153], ["O", 0.8653, 0.3315, 0.5582], ["O", 0.166, 0.6604, 0.3679], ["Hf", 0.0458, 0.8167, 0.523], ["Hf", 0.4074, 0.1633, 0.5467], ["Hf", 0.3579, 0.8281, 0.5578], ["Lu", 0.2081, 0.1898, 0.6792], ["Lu", 0.6848, 0.1301, 0.5534], ["Hf", 0.8357, 0.9869, 0.4577], ["O", 0.056, 0.0444, 0.3947], ["O", 0.1551, 0.4585, 0.5555], ["Lu", 0.2398, 0.5391, 0.3305], ["O", 0.3454, 0.2283, 0.3906], ["Hf", 0.7467, 0.5981, 0.6165], ["O", 0.6098, 0.3789, 0.3458], ["O", 0.1602, 0.7165, 0.543], ["O", 0.3421, 0.4933, 0.7581], ["O", 0.8986, 0.6929, 0.7714], ["O", 0.1673, 0.1259, 0.8318], ["O", 0.9008, 0.6284, 0.5525], ["O", 0.9765, 0.4875, 0.4731], ["O", 0.0345, 0.1388, 0.6257], ["Hf", 0.8835, 0.5215, 0.7403], ["Hf", 0.6079, 0.5876, 0.4926], ["Hf", 0.7247, 0.9988, 0.3047], ["Hf", 0.0202, 0.3234, 0.4929], ["O", 0.793, 0.9448, 0.3733], ["O", 0.5538, 0.8987, 0.3628], ["O", 0.4378, 0.3004, 0.4882], ["O", 0.2216, 0.0278, 0.5035], ["O", 0.4136, 0.5105, 0.5194], ["O", 0.9226, 0.1295, 0.5276], ["Hf", 0.0846, 0.0935, 0.55], ["O", 0.1146, 0.8062, 0.4449], ["O", 0.0735, 0.0132, 0.7296], ["O", 0.1945, 0.4772, 0.4382], ["Hf", 0.5047, 0.9517, 0.4342], ["O", 0.179, 0.8506, 0.7299], ["O", 0.7233, 0.171, 0.6879], ["Hf", 0.7885, 0.4413, 0.5051], ["Hf", 0.4677, 0.6913, 0.7837], ["Hf", 0.3394, 0.5356, 0.5932], ["O", 0.4845, 0.0425, 0.7382], ["O", 0.9935, 0.382, 0.6677], ["O", 0.9511, 0.9218, 0.5016], ["Hf", 0.5398, 0.284, 0.4183], ["Hf", 0.9928, 0.1006, 0.7864], ["Lu", 0.6697, 0.0224, 0.7593], ["O", 0.4635, 0.0119, 0.5251], ["O", 0.05, 0.3829, 0.3001], ["O", 0.2918, 0.689, 0.7555], ["O", 0.922, 0.7368, 0.2635], ["O", 0.9313, 0.201, 0.4255], ["Hf", 0.5844, 0.2375, 0.6948], ["O", 0.9255, 0.6069, 0.6613], ["O", 0.557, 0.2009, 0.6077], ["O", 0.6949, 0.7147, 0.5655], ["O", 0.5248, 0.5937, 0.6445], ["O", 0.7715, 0.6939, 0.3531], ["O", 0.4661, 0.7483, 0.5845], ["O", 0.0703, 0.9133, 0.5979], ["O", 0.7663, 0.1835, 0.3171], ["O", 0.8461, 0.0346, 0.723], ["Hf", 0.7626, 0.7419, 0.8122], ["O", 0.1638, 0.789, 0.8564], ["O", 0.931, 0.9177, 0.8253], ["O", 0.6738, 0.0084, 0.4782], ["O", 0.66, 0.8152, 0.2731], ["O", 0.9168, 0.0518, 0.2837], ["Lu", 0.0853, 0.7079, 0.2924], ["Hf", 0.1893, 0.6409, 0.8368], ["O", 0.165, 0.2557, 0.4965], ["O", 0.681, 0.7725, 0.4577], ["Lu", 0.6057, 0.724, 0.3687], ["O", 0.5332, 0.8311, 0.7084], ["O", 0.7025, 0.4964, 0.448], ["Hf", 0.16, 0.6445, 0.4487], ["O", 0.5944, 0.6043, 0.7676], ["O", 0.5981, 0.5011, 0.2539], ["Hf", 0.7645, 0.5581, 0.2974], ["O", 0.0888, 0.2644, 0.7349], ["O", 0.3749, 0.6822, 0.8552], ["O", 0.6486, 0.4651, 0.5551], ["O", 0.9097, 0.5105, 0.3004], ["O", 0.7226, 0.3522, 0.7567], ["O", 0.7252, 0.647, 0.8825], ["O", 0.6522, 0.2498, 0.4811], ["O", 0.0802, 0.4727, 0.8812], ["Lu", 0.0217, 0.2093, 0.3464], ["Hf", 0.2093, 0.012, 0.4055], ["Lu", 0.4437, 0.4078, 0.3155], ["O", 0.2352, 0.3488, 0.355], ["Hf", 0.894, 0.1723, 0.6618], ["O", 0.3409, 0.9113, 0.6277], ["Hf", 0.3507, 0.8619, 0.7056], ["H", 0.5942, 0.7348, 0.2538], ["H", 0.9861, 0.4172, 0.2961], ["H", 0.3066, 0.7058, 0.2307], ["H", 0.7898, 0.2765, 0.3131], ["H", 0.2533, 0.2077, 0.8325], ["H", 0.8703, 0.222, 0.843], ["H", 0.1066, 0.4506, 0.9166], ["H", 0.7592, 0.629, 0.9167]]}, "definitions": "The barrier for holes is the channel's valence edge less the insulator's, and that for electrons is the insulator's conduction edge less the channel's. By our own rule, the glass's valence edge passes over one filled level for every 20 anions, which in oxides usually puts it 0.2 to 0.7 eV under the highest, and with nitrogen can put it further. Its conduction edge passes over up to as many empty levels that are spread over fewer than ten atoms.", "run_times": ["r²SCAN and HSE06 on the channel in our DFT code, 2 runs (3 to 12 atoms): 10 to 58 s each on 16 vCPUs (AMD EPYC).", "melt, quench and vibrations of the glass with PET-MAD, 6 runs (97 atoms): 1,562 to 2,015 s each on 4 vCPUs (AMD EPYC).", "r²SCAN relaxation of the glass in our DFT code, 6 runs (97 atoms): 125 to 621 s each on 16 vCPUs (AMD EPYC, Intel Xeon).", "levels of the glass in our DFT code, once with HSE06 and twice with dielectric-dependent PBE0, 6 runs (97 atoms): 399 to 731 s each on 16 vCPUs (AMD EPYC, Intel Xeon).", "melt and quench of the film with PET-MAD, 16 runs (126 atoms): 710 to 1,511 s each on 4 vCPUs (AMD EPYC, Intel Xeon).", "relaxation of the sheet on the film with PET-MAD and D3, 16 runs (162 atoms): 271 to 607 s each on 4 vCPUs (AMD EPYC, Intel Xeon).", "r²SCAN+rVV10 relaxation of the stack in our DFT code, 16 runs (162 atoms): 100 to 324 s each on 16 vCPUs (AMD EPYC, Intel Xeon)."]}